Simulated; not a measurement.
{"step": "NH* + O* → OH* + N*", "face": "MnP-type RhSi(011)", "about": "Part of a network of reactions for the thermal atomic layer deposition of RhSi on itself. The slab was cut from the crystal at rev-vdW-DF2's lattice (a = 5.570, b = 3.107, c = 6.393 Å), and is 7.0 Å thick, with its lowest 50% of atoms held and Si outermost. In rev-vdW-DF2 it had the lowest surface energy of 38 endings of 9 low-index faces that aren't polar, each in its smallest cell, at chemical potentials midway between those of the film's equilibria with its two neighbouring solids. In rev-vdW-DF2's tests of this slab with Cl, CO and an adatom, a finer k-mesh than the energies' moved an energy of adsorption by up to 0.02 eV (1.2%), and more held layers by 0.05 eV (3.8%), where the percentages are of those energies' mean size. The film is taken to be this form of the crystal, though it may grow in another, or be amorphous.", "method": "Plane-wave PAW DFT in our DFT code. rev-vdW-DF2 made the structures and vibrations, from starts that learned potentials proposed, and r²SCAN+rVV10, optB88-vdW and RPBE are single points on those structures. optB88-vdW is close kin to rev-vdW-DF2, so their agreement shows little, and RPBE has no dispersion, so it binds large fragments too weakly. A star marks what is adsorbed. Each fragment is alone in its cell on a clean face, where a film that grows is crowded and rough. Energies are electronic, with no zero-point energy unless they say so. The slab is Rh48Si48, with its lowest 48 atoms held, in a cell of 1.58 nm² by 22.5 Å, with a dipole correction. Its k-mesh is 2×2 shifted for structures and 2×2 shifted for energies, which are extrapolated from a Gaussian smearing of 0.2 eV. Each energy had a search for lower electronic states. rev-vdW-DF2's also tested for a magnet, and the other methods have spin only where it found one. Wavenumbers are with the slab held still, so by the reduced mass the stretch of a bond to one of its atoms is too low, by up to about half where that atom is much the lighter. Reactants and products are each at their lowest found, and apart, from runs that aren't among those timed here. Atoms count as bonded within 1.22 times the sum of their covalent radii plus 0.1 Å, and hollows of different stacking aren't told apart.", "search": "The learned potential PET-MAD began 18 scans and 40 guesses with the bonds half made, and refined the lowest, which it also tried at 24 other places. Another learned potential climbed from 32 copies of the lowest tops. DFT tried 2 of the lowest paths, and a lower one may exist. Moves between sites and conformers are taken to be faster than the step. One calculator jumped between all these structures, which is the likely cause of any warning on its trajectory's energy.", "known_errors": ["Against 15 barriers of small molecules on Ru, Rh, Ir and NiAl, derived from measurements (three are those of functionals that match molecular beams, one of them RPBE), the mean absolute error was 0.41 eV (46% of the mean size) in rev-vdW-DF2, 0.50 (55%) in r²SCAN+rVV10, 0.35 (39%) in optB88-vdW and 0.16 (18%) in RPBE. On average rev-vdW-DF2 put the 7 from the gas 0.56 eV (77%) too low, the 5 splittings on the surface 0.29 eV (31%) too low and the 3 recombinations 0.28 eV (22%) too high. In rev-vdW-DF2, 29 differences between them of over 0.2 eV (0.87 on average) were 58% off, and 86% had the right sign. So rev-vdW-DF2 missed our pass mark (0.2 eV and 25%, with differences under 50% off and 85% right in sign). RPBE met it. Trends between faces are barely tested. No measured case had a halogen, a precursor or a large ligand, or was on Mo or a silicide.", "A random 162 steps were searched again on PET-MAD alone, about three times as hard and from another seed. In rev-vdW-DF2 its top was over 0.1 eV lower (about 14% of a typical barrier) in 24, and that much higher in 11. Only 10 of the lower ones were converged saddles that lead to the products, and those were at most 0.5 eV lower.", "As a test of the program alone, VASP made r²SCAN+rVV10 single points on the same structures for 1099 steps of smaller fragments without spin. Its barriers differed from our DFT code's by a mean 0.004 eV (0.6% of their mean size), and by at most 0.03."], "outcome": "The top is a saddle that was converged on DFT's forces, with a negative curvature along its mode. DFT relaxations from its two sides gave the structures before and after it. Those could stop at 0.05 eV/Å, so either may be a shelf and no true minimum.", "top_above_the_reactants_eV": {"rev-vdW-DF2": 0.01, "r²SCAN+rVV10": -0.01, "optB88-vdW": 0.06, "RPBE": 0.0, "range": "0.07 eV, of values near zero (0.07 eV without RPBE)"}, "reaction_energy_eV": {"rev-vdW-DF2": -0.48, "r²SCAN+rVV10": -0.5, "optB88-vdW": -0.46, "RPBE": -0.6, "range": "0.14 eV, 27% of their mean size (0.04 eV without RPBE)", "signs": "agree"}, "rates": {"about": "By transition-state theory, at kT/h over the highest in free energy of the top and the two sides, with no tunnelling, diffusion or count of equivalent paths. Where two fragments meet, a constant is per site, and is to be multiplied by both coverages. The adsorbate's atoms vibrate harmonically on a rigid slab, with imaginary modes and those under 50 cm⁻¹ raised to that, which understates the entropy of what is loosely bound.", "°C": [200, 300, 400], "forward": {"rev-vdW-DF2_zero_point_change_to_the_top_eV": -0.11, "rev-vdW-DF2_prefactor_over_the_top_at_300_°C_per_s": "5.0e+12", "log10_rate_constant_per_s": {"rev-vdW-DF2": [13.0, 13.1, 13.1], "r²SCAN+rVV10": [13.0, 13.1, 13.1], "optB88-vdW": [13.0, 13.1, 13.1], "RPBE": [13.0, 13.1, 13.1], "range": [0.0, 0.0, 0.0], "range_without_RPBE": [0.0, 0.0, 0.0]}}, "backward": {"rev-vdW-DF2_zero_point_change_to_the_top_eV": -0.09, "rev-vdW-DF2_prefactor_over_the_top_at_300_°C_per_s": "2.2e+12", "log10_rate_constant_per_s": {"rev-vdW-DF2": [7.3, 8.3, 9.0], "r²SCAN+rVV10": [7.1, 8.1, 8.9], "optB88-vdW": [7.6, 8.5, 9.1], "RPBE": [6.1, 7.3, 8.2], "range": [1.5, 1.2, 0.9], "range_without_RPBE": [0.5, 0.4, 0.2]}}}, "in_rev-vdW-DF2": {"apart": {"NH*": "N to 1 Rh and 1 Si", "O*": "O to 1 Rh and 1 Si", "N*": "N to 2 Rh and 2 Si", "OH*": "O to 1 Si"}, "along_the_path": {"before": {"eV_against_the_top_on_the_structures_mesh": -0.13, "parting_N1–H2_Å": 1.04, "forming_H2–O3_Å": 1.9, "bonded": "N to 2 Rh and 1 Si; O to 1 Si"}, "top": {"eV_against_the_top_on_the_structures_mesh": 0.0, "parting_N1–H2_Å": 1.24, "forming_H2–O3_Å": 1.3, "bonded": "N to 2 Rh and 1 Si; O to 1 Si"}, "after": {"eV_against_the_top_on_the_structures_mesh": -0.37, "parting_N1–H2_Å": 2.28, "forming_H2–O3_Å": 0.98, "bonded": "N to 2 Rh and 1 Si; O to 1 Si"}}, "at_the_top": {"bonds_to_the_slab_Å": {"N1–Si(s)": [1.68], "N1–Rh(s)": [2.11, 2.29], "O3–Si(s)": [1.6]}, "own_bonds_Å": {"N1–H2": 1.24}, "bader_charge_e": -2.34, "bader_charges_e": {"N1": -1.5, "H2": 0.56, "O3": -1.39}, "work_function_eV": {"clean": 4.84, "with_it": 5.26}, "d_band_centre_of_the_bonded_atoms_when_clean_eV": -2.06, "largest_move_of_a_slab_atom_Å": 0.43, "wavenumbers_cm-1": "1138i 133 223 388 395 793 878 1123 1512", "structure_Å": "N1 0.00 0.00 0.97; H2 0.78 0.62 1.70; O3 1.79 1.41 1.92; Rh(s) -0.34 1.09 -0.81; Rh(s) 1.62 -0.74 -0.47; Si(s) -0.74 -1.34 0.28; Si(s) 2.08 1.63 0.37"}}, "notes_on_the_results": {"doubts": ["The minimum just before the top, with the reactants side by side, lies 0.11 eV below them apart, so the barrier from there is that much higher."]}, "run_times": ["a search for a fragment's poses with the learned potential PET-MAD (98 atoms): 98 s on 16 vCPUs (Intel Xeon).", "a search for a step's saddles with the learned potential PET-MAD (99 atoms): 1,226 s on 16 vCPUs (AMD EPYC).", "rev-vdW-DF2 search for a saddle and its ends in our DFT code, with the learned potential PET-MAD choosing the steps (99 atoms): 1,198 s on 16 vCPUs (Intel Xeon).", "rev-vdW-DF2 relaxation of a slab in our DFT code (96 atoms): 34 s on 16 vCPUs (AMD EPYC).", "rev-vdW-DF2 single point on a slab in our DFT code, with a search for lower electronic states, 3 runs (96 to 99 atoms): 20 to 388 s each on 16 vCPUs (AMD EPYC).", "r²SCAN+rVV10 single point on a slab in our DFT code, with a search for lower electronic states, 2 runs (96 to 99 atoms): 98 to 282 s each on 16 vCPUs (AMD EPYC).", "optB88-vdW single point on a slab in our DFT code, with a search for lower electronic states, 2 runs (96 to 99 atoms): 34 to 40 s each on 16 vCPUs (AMD EPYC).", "RPBE single point on a slab in our DFT code, with a search for lower electronic states, 2 runs (96 to 99 atoms): 19 to 34 s each on 16 vCPUs (AMD EPYC).", "searches for saddles and their ends with a learned potential, and not DFT (99 atoms): 6 s on one shared H100.", "rev-vdW-DF2 force constants of an adsorbate by finite differences in our DFT code (99 atoms): 378 s on 16 vCPUs (AMD EPYC)."]}